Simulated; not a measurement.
{"formula": "Ag2HgSnSe4", "space_group": "Pmn2_1", "property": "dilute substitutional solute", "of": {"solute": "Mn"}, "method": {"name": "r²SCAN+rVV10 supercell, relaxed in a fixed cell and corrected for its strain", "program": "dft", "known_error": "In pure non-magnetic metals, plain r²SCAN missed 22 measured heats of solution by 0.13 eV on average and up to 0.5, 32 changes of volume by 0.6 Å³ and up to 3.8, with transition metals' the worst, and 18 bindings with a vacancy by 0.07 eV and up to 0.2, and all three heats at saturation were 0.3 to 0.7 eV too high; no compound was checked."}, "notes": ["An element's sites are numbered in the order in which the structure lists them.", "The values leave out spin–orbit coupling.", "The remaining notes are on the crystal's structure and ground state.", "r²SCAN+rVV10 puts Cu's and Ag's filled d levels too high, so such a compound's gap is typically 0.6 to 1.1 eV too narrow, and can close."], "caution": "Some of these results are doubtful; see the notes after them.", "structure": {"cell": {"a": 8.386, "b": 7.45, "c": 7.073}, "sites": [["Ag", "4b", 0.2438, 0.1794, 0], ["Hg", "2a", 0, 0.3518, 0.4695], ["Sn", "2a", 0, 0.6678, 0.9791], ["Se", "2a", 0, 0.3489, 0.8529], ["Se", "2a", 0, 0.6828, 0.3408], ["Se", "4b", 0.2554, 0.1562, 0.3665]], "relaxed_in": "r²SCAN+rVV10", "starting_structure": "a measured one from the Crystallography Open Database"}, "values": {"heat_of_solution_from_its_element_eV": null, "heat_of_solution_at_saturation_eV": null, "change_of_volume_Å3_per_solute_atom": null}, "ground_state": {"method": "r²SCAN+rVV10", "program": "dft", "energy_above_hull_meV_per_atom": 14, "magnetic_order": "none"}, "notes_on_the_results": {"notes": ["One atom of Mn took the place of one of Hg or Sn or Ag or Se in a supercell of 48 atoms that repeats every 10.3 Å, and the atoms were relaxed in the fixed cell. Each of six unlike sites was calculated.", "With the Mn on Ag, a check fails. It seems to shift the Fermi level of so small a supercell, which can make its energy far too high. So the numbers below are only as calculated, and none counts as a value.", "Its heat of solution on Hg is −1.72 eV, counted from antiferromagnetic δ-Mn (space group Im-3m, lower in r²SCAN+rVV10 than its usual form), so dissolving it gives off heat. That is for the growth of the host that favours the solute most, with a chemical potential, counted from the element at 0 K, of −0.46 eV for Hg, in equilibrium with solid HgSe from the Materials Project, solid SnSe₂ from the Materials Project, solid Ag₈SnSe₆ from the Materials Project and solid AgSe₂ (structure by analogy). The heat would be −0.98 eV on Sn, −0.88 eV on Ag, 0.64 eV on Se1, 0.95 eV on Se2 and 1.11 eV on Se3, in the growth that favours each. So those differences needn't be site preferences. The Mn prefers the site of Hg to that of Sn by 0.74 eV where the host is grown poorest in Hg or Sn or Ag, and the site of Hg to that of Ag by 0.77 eV where it is poorest in Se. At saturation the heat on Hg is 0.09 eV, with chemical potentials, counted from the elements at 0 K, of −1.67 eV for Mn and −0.32 eV for Hg, in equilibrium with solid HgSe from the Materials Project, solid SnSe₂ from the Materials Project, solid Ag₈SnSe₆ from the Materials Project, solid MnSe₂ (structure by analogy) and solid AgSnSe₂ from the Materials Project. That heat depends on how stable solid MnSe₂ really is, for which only a predicted structure was used. The higher the heat at saturation, the less dissolves.", "With the Mn on Hg, relaxing moves the nearest atoms: 4 Se by 0.13 Å inwards on average. The Mn ends 0.06 Å off the site, and as nearest neighbours has 4 Se at 2.52 to 2.56 Å. By the cell's stress and the host's bulk modulus, each atom of Mn would shrink the crystal by 7.9 Å³, or 29% of a mean atom's volume. The Mn has a moment of 4.27 μB. A real solute's may fluctuate or be screened, which this calculation can't show, and its size and heat depend on it. The cell has a net moment of 4.99 μB, along the solute's.", "On Sn the Mn would change the volume by −13.9 Å³, has a moment of 3.81 μB, and has 4 Se at 2.43 Å. On Se2 it would change the volume by −20.9 Å³, ends 2.39 Å off the site, has a moment of 4.23 μB, and has 3 Se at 2.56 to 2.71 Å, 1 Ag at 2.73 Å and 1 Sn at 2.91 Å.", "With the Mn on Se1, a check fails. Of the 24 atoms over 5.1 Å away, it moves 2 by more than the 0.5 Å that is allowed. The largest such move is Ag's 0.53 Å, so the supercell may be too small for it, or the crystal unstable. With the Mn on Se3, a check fails. Of the 27 atoms over 5.0 Å away, it moves 2 by more than the 0.5 Å that is allowed. The largest such move is Hg's 1.04 Å, so the supercell may be too small for it, or the crystal unstable. That bears only on a much dearer site's figure.", "No site between the atoms was calculated. Each cell was relaxed again after the Mn had been pushed 0.3 Å off its place, so that no symmetry could hold it. That gained no more than 0.02 eV. A lower form may still have been missed. Zero-point motion and the entropy of vibrations are left out.", "Only the neutral solute was calculated. The host's bands only touch or overlap slightly, so the real crystal may have a gap, and a charged solute may then cost less."]}, "run_times": {"this_property": ["Choice of a supercell: 2 s on 16 vCPUs (Intel Xeon).", "r²SCAN+rVV10 single point (16 atoms, 360 k-points): 2.1 min on 16 vCPUs (AMD EPYC).", "r²SCAN+rVV10 single point, 17 runs: from 1.7 min (48 atoms, 18 k-points, spin-polarised) to 10 min (48 atoms, 120 k-points, spin-polarised) on 16 vCPUs (AMD EPYC), summing to 81 min.", "r²SCAN+rVV10 relaxation in a fixed cell, 24 runs (48 atoms, 18 k-points): from 82 s (5 steps) to 12 min (spin-polarised, 23 steps) on 16 vCPUs (AMD EPYC), summing to 1.8 h.", "Together these used 51 vCPU-hours.", "Its runs, timed or not, include those on the perfect crystal, but not any shared ones behind its elements' energies and its competing phases."]}}